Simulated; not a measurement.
{"formula": "KLiSr2Cl6", "space_group": "R3", "property": "band gap", "method": {"name": "HSE06, without phonons or spin–orbit coupling, but for the values that name the coupling", "program": "dft"}, "values": {"band_gap_eV": 6.8, "gap_type": "direct", "valence_top_at": "Γ", "conduction_bottom_at": "Γ", "least_direct_gap_eV": 6.8, "band_gap_with_spin_orbit_eV": 6.78}, "structure": {"cell": {"a": 7.221, "c": 19.174}, "sites": [["K", "3a", 0, 0, 0], ["Li", "3a", 0, 0, 0.4855], ["Sr", "3a", 0, 0, 0.2864], ["Sr", "3a", 0, 0, 0.796], ["Cl", "9b", 0.0258, 0.3308, 0.555], ["Cl", "9b", 0.0185, 0.7288, 0.3955]], "relaxed_in": "r²SCAN+rVV10", "starting_structure": "a calculated one from the Alexandria database"}, "ground_state": {"method": "r²SCAN+rVV10", "program": "dft", "energy_above_hull_meV_per_atom": 89, "band_gap_eV": 6.02, "magnetic_order": "none"}, "notes_on_the_results": {"notes": ["The gap with spin–orbit coupling is HSE06's, less the 0.02 eV that the coupling takes from the gap in r²SCAN on this structure."], "on_the_method": {"known_error": "In our tests on 19 halides to which it gave over 6 eV, HSE06 was 2 eV narrower than the measured gap on average."}}, "run_times": {"this_property": ["HSE06 single point with band energies (10 atoms, 25 k-points, bands at 3 k-points): 12 s on 16 vCPUs (Intel Xeon).", "r²SCAN single point, 2 runs (10 atoms): 7 s (50 k-points) and 18 s (5×5×5 k-mesh) on 4 vCPUs (Intel Xeon).", "r²SCAN single point with band energies, 2 runs (10 atoms, 50 k-points): 6 s (bands at 3 k-points) and 16 s (bands at 40 k-points) on 4 vCPUs (Intel Xeon).", "r²SCAN+SOC single point with band energies (10 atoms, 50 k-points, with a search for the band edges over many further k-points): 20 s on 16 vCPUs (Intel Xeon).", "Together these used 12 vCPU-minutes.", "Of these, the runs added for a study of the band edges with spin–orbit coupling (methods run: r²SCAN, r²SCAN+SOC) used 8.5 vCPU-minutes.", "A calculation may also rest on runs that weren't added for it."]}}